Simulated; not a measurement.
{"formula": "AcUHfS6", "space_group": "P-31c", "property": "magnetic ground state among collinear orders", "method": {"name": "r²SCAN+rVV10", "program": "dft", "known_error": "On compounds of Ce, Yb and the actinides in our tests, it told rightly whether a magnet has a net moment or is an antiferromagnet in 29 of 41, and gave moments to 30 of 43 that have no magnetic order."}, "notes": ["The moments are spins alone, and a site's is that within a sphere whose radius is about 0.4 of its atom's shortest bond.", "The values with spin–orbit coupling rest on a further run, with no atom moved and the spins started along c. All the others leave it out. A small change in an actinide's spin doesn't show that the coupling matters little.", "A partly filled 5f shell has several states in r²SCAN, and a calculation can end in one that is up to 0.1 eV per atom above the lowest, with another gap and another ranking of the magnetic orders.", "The moments on uranium are the spins alone, without the orbital moment, which opposes the spin and is usually as large or larger. The real moments on uranium, and their order, may be quite different, or they may vanish.", "r²SCAN puts the filled 5f levels of uranium too high and the empty ones too low, so the real gap may be much wider than r²SCAN's.", "With spin–orbit coupling a gap in r²SCAN+rVV10 is usually too narrow, so it needn't be nearer the real one than the gap without.", "The nearest spins form triangles, whose three spins can't all be opposed. So a non-collinear order, which this search leaves out, may be lower."], "caution": "Some of these results are doubtful; see the notes after them.", "values": {"magnetic_order": "antiferromagnetic", "kind_of_order_is_decided_in_this_method": true, "net_moment_μB_per_formula_unit": 0.0, "site_moments_μB": {"U": [1.18, -1.18], "S": [0.04, -0.04]}, "with_spin_orbit": {"sizes_of_spin_moments_μB": {"U": 1.08}}, "without_it_on_the_same_k_points": {"sizes_of_spin_moments_μB": {"U": 1.18}}, "list_of_orders": [{"order": "the ground state's order (spins opposed in 2/3 of the U–U pairs at 6.66 Å and 1/3 at 7.38 Å)", "energy_meV_per_magnetic_atom": -0.7}, {"order": "spins opposed in 2/3 of the U–U pairs at 6.66 Å and half at 7.38 Å", "energy_meV_per_magnetic_atom": -0.7}, {"order": "spins opposed in 2/3 of the U–U pairs at 6.66 Å and 2/3 at 7.38 Å", "energy_meV_per_magnetic_atom": -0.5}, {"order": "spins opposed in none of the U–U pairs at 6.66 Å and all at 7.38 Å", "energy_meV_per_magnetic_atom": 0.0}, {"order": "parallel spins", "energy_meV_per_magnetic_atom": 0}]}, "structure": {"cell": {"a": 6.664, "c": 12.59}, "sites": [["Ac", "2b", 0, 0, 0], ["U", "2c", "1/3", "2/3", 0.25], ["Hf", "2d", "2/3", "1/3", 0.25], ["S", "12i", 0.0084, 0.3765, 0.6325]], "relaxed_in": "r²SCAN+rVV10", "starting_structure": "a calculated one from the Alexandria database"}, "ground_state": {"method": "r²SCAN+rVV10", "program": "dft", "energy_above_hull_meV_per_atom": 85}, "notes_on_the_results": {"notes": ["By their coarse meshes of k-points, the list's energies can be several meV off.", "The lowest orders that were compared lie within 1 meV per magnetic atom of each other, so in this method the crystal would order only below about 10 K, if at all, unless other pairs of spins couple more strongly.", "Spins are opposed in 2/3 of the U–U pairs at 6.66 Å and in 1/3 at 7.38 Å. The spins form (100) layers 1.9 to 3.8 Å apart, two up and two down. With its spins parallel, the net moment is 1.00 μB per formula unit, which counts the spin outside the spheres too.", "This is the lowest state found from seven collinear starts. The list's distances and energies, per U, are from rougher runs with fewer k-points, on the structure relaxed from parallel spins. With the full k-points, and relaxed only where that promised a gain, this state lies 0.7 meV per U below parallel spins. Relaxing this order promised next to no gain, so its structure is the one to which the parallel start relaxed. The list leaves out further states, from 0.0 up.", "The ground state's band edges weren't searched for again with spin–orbit coupling, so its gap with that may be too wide."]}}